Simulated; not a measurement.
{"formula": "Ag2CdGeTeSe3", "space_group": "Cm", "property": "point defect", "of": {"defect": "Cd vacancy"}, "method": {"name": "DD-RSH-CAM supercell at one k-point, with the atoms held where r²SCAN+rVV10 left them after a search in PBEsol, and corrected for its size", "program": "VASP 6.6.1, with our DFT code for the band gap and the permittivities, and pydefect 0.10.1 for the correction", "known_error": "This sort of defect wasn't checked systematically, but donors' levels deeper than 0.1 eV were 0.4 eV from measured ones on average, and anion vacancies' 0.2 eV."}, "notes": ["Those differ slightly, which adds to the error of any difference between the runs, and can by itself fail a check.", "VASP then ran DD-RSH-CAM on four of the defect's structures and on the perfect cell, with the atoms held. Those are the states that were stable in r²SCAN or might become so, and the hybrid hasn't tested any other charge. The valence-band top is the perfect cell's highest level, moved by r²SCAN's step from its k-point to the true top, and the gap of 0.9 eV is DD-RSH-CAM's by our DFT code. These values leave out spin–orbit coupling, which narrows the ground state's gap by 0.05 eV. DD-RSH-CAM's share of exact exchange falls from 100% at short range to 10% at long range, which is the inverse of the crystal's electronic permittivity, and is half way between at 0.4 Å.", "Only the nearest neighbours are listed, so longer bonds may be left out.", "The remaining notes are on the crystal's structure and ground state.", "r²SCAN+rVV10 puts Cu's and Ag's filled d levels too high, so such a compound's gap is typically 0.6 to 1.1 eV too narrow, and can close."], "caution": "Some of these results are doubtful; see the notes after them.", "values": {"host_band_gap_eV": 0.92, "stable_charges": [0, -1, -2], "further_charges_may_be_stable": true, "transition_levels": [{"charges": "0/-1", "above_valence_band_eV": null, "below_conduction_band_eV": null}, {"charges": "-1/-2", "above_valence_band_eV": null, "below_conduction_band_eV": null}]}, "structure": {"cell": {"a": 8.529, "b": 8.358, "c": 7.38, "beta": 124.12}, "sites": [["Ag", "4b", 0, 0.2287, 0], ["Cd", "2a", 0.4705, 0, 0.4801], ["Ge", "2a", 0.9653, 0, 0.4816], ["Te", "2a", 0.3313, 0, 0.7476], ["Se", "2a", 0.8499, 0, 0.7087], ["Se", "4b", 0.3644, 0.2721, 0.2451]], "relaxed_in": "r²SCAN+rVV10", "starting_structure": "a calculated one from the Open Quantum Materials Database"}, "ground_state": {"method": "r²SCAN+rVV10", "program": "our DFT code", "energy_above_hull_meV_per_atom": 40, "magnetic_order": "none"}, "notes_on_the_results": {"notes": ["Charges from +2 to −2 were calculated, in a supercell of 48 atoms whose images lie 11.2 Å apart. There, at one mean-value k-point, away from Γ, VASP relaxed 29 defect structures with PBEsol, and then, with r²SCAN+rVV10, the best at each charge that the defect held. A relaxation stops, often at its first step in the second functional, once it is predicted to gain under 4 meV more in the first or 8 meV in the second, and that gain is counted. One that runs out of steps may have up to 50 meV left. The size correction (after Kumagai and Oba) uses a static permittivity of 10.6 to 11.8 by axis, from our DFT code's perturbation theory with r²SCAN. That functional gives this crystal a direct gap of only 0.20 eV, so the permittivity is a rough one, from a coarse k-mesh that avoids the points of high symmetry.", "A carrier is widely spread in the hybrid. In so small a cell its exchange with itself and the size correction then make its level too deep, so that isn't settled. In our tests such acceptors came out 0.15 to 0.35 eV deeper than measured.", "A charge of +1 isn't counted, since its last carriers may belong to the host, and stay near the defect only in so small a cell. But it may be a real state of the defect.", "As the Fermi level rises through the gap, the defect's charge seems to go from +1 to 0, then −1, then −2. (+1/0) isn't settled, and came out 0.03 eV above the valence-band top and 0.90 eV below the conduction-band bottom. (0/−1) isn't settled, and came out 0.39 eV above the valence-band top and 0.53 eV below the conduction-band bottom. (−1/−2) isn't settled, and came out 0.50 eV above the valence-band top and 0.42 eV below the conduction-band bottom.", "Counting from the valence-band top, the study from r²SCAN+rVV10's energies, in HSE06's gap of 0.7 eV, has (0/−1) at 0.30 eV; (−1/−2) at 0.31 eV. That puts (0/−1) 0.40 eV and (−1/−2) 0.39 eV below HSE06's conduction-band bottom.", "At a charge of −2, its 3 nearest Se (at first 2.69 Å away) move about 0.2 Å inwards, and its nearest Te (at first 2.82 Å away) moves about 0.4 Å inwards. At a charge of −1, with one unpaired electron, its 3 nearest Se (at first 2.69 Å away) move about 0.2 Å inwards, and its nearest Te (at first 2.82 Å away) moves about 0.5 Å inwards. At a charge of 0, one Te atom nearby moves 1.1 Å towards the site, and then has 1 Se at 2.59 Å, 1 Ag at 2.75 Å and 1 Ge at 2.75 Å. At a charge of +1, with one unpaired electron and 73% of the atoms' spin on two Se and two Te, one Te atom nearby moves 1.1 Å towards the site, and then has 1 Se at 2.59 Å, 1 Ag at 2.74 Å and 1 Ge at 2.74 Å.", "At a charge of −1 a carrier has a wide orbital, which in so small a cell gains up to 0.17 eV too much by exchange with itself, so it may be bound that much less.", "At a charge of 0 at least one starting structure didn't settle, or rearranged the whole cell, and is left out. At a charge of 0 or above, the vacancy's holes can bond the anions around it in many ways. So further starting structures brought those anions together, or moved one towards the empty site. The most promising new structures, if any, were also relaxed in r²SCAN+rVV10, and count where it finds them clearly lower. A still lower one isn't ruled out."]}, "run_times": {"this_property": ["Our DFT code, r²SCAN DFPT permittivity and Born charges with their ground state (8 atoms, 180 k-points, further k-points of its own for the field's response): 2.2 min on 16 vCPUs (AMD EPYC).", "Our DFT code, RPA@r²SCAN dielectric matrix at one q-point with its ground state (8 atoms, 3 k-points, 908 empty bands, 150 eV screening cutoff): 26 s on 16 vCPUs (AMD EPYC).", "Our DFT code, DD-RSH-CAM single point, 2 runs (8 atoms, 75 k-points): 3.1 to 3.2 min each on 16 vCPUs (AMD EPYC).", "Our DFT code, DD-RSH-CAM's screened stand-in single point with band energies, 2 runs (8 atoms, 75 k-points): 2.5 min (bands at 1 k-point) and 3.1 min (bands at 5 k-points) on 16 vCPUs (AMD EPYC).", "Our DFT code, r²SCAN single point, 2 runs (8 atoms): 15 s (45 k-points) and 33 s (180 k-points) on 4 vCPUs (Intel Xeon).", "Our DFT code, r²SCAN single point with band energies (8 atoms, 96 k-points, bands at 194 k-points): 19 s on 16 vCPUs (AMD EPYC).", "Our DFT code, r²SCAN single point with band energies, 3 runs (8 atoms): from 17 s (96 k-points, bands at 5 k-points) to 20 s (100 k-points, bands at 4 k-points) on 4 vCPUs, summing to 56 s.", "Our DFT code, HSE06 single point with band energies, 2 runs (8 atoms, 75 k-points): 2.3 min (bands at 1 k-point) and 3.0 min (bands at 5 k-points) on 16 vCPUs (AMD EPYC).", "Our DFT code, HSE06 single point (8 atoms, 75 k-points): 2.0 min on 16 vCPUs (AMD EPYC).", "Our DFT code, r²SCAN DFPT permittivity and Born charges with their ground state (8 atoms, 36 k-points): 2.0 min on 16 vCPUs (AMD EPYC).", "Our DFT code, r²SCAN DFPT Γ-point phonons with their ground state (8 atoms, 36 k-points): 11 min on 16 vCPUs (AMD EPYC).", "pydefect, finite-size charge corrections, 31 runs: 2 to 3 s each on 4 vCPUs (AMD EPYC), summing to 72 s.", "Its runs, timed or not, include those on the perfect crystal, and the semilocal search for the defect's structures."]}}